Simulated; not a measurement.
{"formula": "C4H10N2", "space_group": "P2_1/c", "property": "Bader charges", "method": {"name": "r²SCAN+rVV10, with Bader's analysis of the density", "program": "our DFT code", "known_error": "In our tests on over 100 crystals, our DFT code's and VASP's mean charges of an element differed by 0.01 e in the median, and by about 0.3 e at most, in perchlorates, where our DFT code's match a calculation with all the electrons."}, "notes": ["Sites are numbered by element in the order of the structure's list, and are given only where an element's atoms differ by 0.05 e or more.", "A Bader charge is not an oxidation state: in a salt it's usually smaller, and in an alloy it also counts how the atoms share the space.", "Our own script averages the atoms' charges, and gives any maximum of the density on a bond between two like atoms of a non-metal or metalloid to those atoms.", "The remaining notes are on the crystal's structure and ground state.", "In a crystal of molecules, the gap in r²SCAN+rVV10 was typically 35 to 45% narrower than by G₀W₀ in our tests."], "values": {"mean_charges_e": {"C": 0.36, "H": 0.08, "N": -1.13}, "charges_of_unlike_sites_e": {"H1": 0.42, "H2": 0.0, "H3": -0.02, "H4": 0.0, "H5": 0.01}, "mean_basin_volumes_Å3": {"C": 7.6, "H": 6.2, "N": 12.6}}, "structure": {"cell": {"a": 5.944, "b": 5.096, "c": 8.411, "beta": 112.63}, "sites": [["C", "4e", 0.1994, 0.1643, 0.0133], ["C", "4e", 0.2322, 0.5873, 0.6167], ["H", "4e", 0.0291, 0.6941, 0.2198], ["H", "4e", 0.1778, 0.1718, 0.592], ["H", "4e", 0.2724, 0.7486, 0.5438], ["H", "4e", 0.3607, 0.2029, 0.9843], ["H", "4e", 0.387, 0.9314, 0.2401], ["N", "4e", 0.0116, 0.638, 0.6487]], "relaxed_in": "r²SCAN+rVV10", "starting_structure": "a measured one from the Crystallography Open Database"}, "ground_state": {"method": "r²SCAN+rVV10", "program": "our DFT code", "energy_above_hull_meV_per_atom": 122, "magnetic_order": "none"}, "notes_on_the_results": {"notes": ["The remaining notes are on the crystal's structure and ground state.", "Its volume ends 8% smaller than in the measured structure from which it began. The calculation leaves out thermal and zero-point expansion."]}, "run_times": {"this_property": ["Our DFT code, r²SCAN+rVV10 single point with Bader charges (32 atoms, 160 k-points): 8 s on 16 vCPUs (AMD EPYC)."]}}